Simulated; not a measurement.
{"formula": "LaCuCl4", "space_group": "I4_1/amd", "property": "effective masses", "method": {"name": "r²SCAN+rVV10 without spin–orbit coupling or phonons, as the bare bands' conductivity masses, averaged over each edge's carriers at 300 K", "program": "The DFT code and BoltzTraP2 26.3.1"}, "notes": ["A carrier's mass is the harmonic mean over directions.", "The distance to the next band is the least at one k-point, among the states within 0.1 eV of the edge.", "A density-of-states mass gives the effective density of states at 300 K, and can lie under the conductivity mass where a band isn't parabolic.", "Spin–orbit coupling splits a degenerate valence top, and can make the holes' density-of-states mass lighter.", "Values are capped at 50 mₑ. A heavier mass is only rough, and the interpolation's noise can make it far too light.", "Coordinates of k are in the reciprocal axes of the conventional cell.", "The remaining notes are on the crystal's structure and ground state.", "r²SCAN binds monovalent Cu in halides too weakly against divalent Cu and the metal, by 0.3 to 0.5 eV for each Cu atom in our tests against measurement. So it makes the real CuCl, CuBr and CuI unstable, and halides with less Cu too stable.", "r²SCAN+rVV10 puts Cu's and Ag's filled d levels too high, so such a compound's gap is typically 1 to 2 eV too narrow, and can close."], "caution": "Some of these results are doubtful; see the notes after them.", "values": {"electron_mass_mₑ": "over 50", "electron_masses_by_direction_mₑ": {"in the ab plane": "over 50", "along c": 49}, "electron_density_of_states_mass_mₑ": 36, "effective_density_of_conduction_states_at_300_K_per_cm3": 5.5e+21, "conduction_bottom_at": "near k = (0, 0, 0.59)", "distance_to_the_next_conduction_band_eV": 0.0, "hole_mass_mₑ": 5.1, "hole_masses_by_direction_mₑ": {"in the ab plane": 4.0, "along c": 10}, "hole_density_of_states_mass_mₑ": 13, "effective_density_of_valence_states_at_300_K_per_cm3": 1.2e+21, "valence_top_at": "zone-boundary point k = (1, 0, 0)", "distance_to_the_next_valence_band_eV": 0.0}, "structure": {"origin_choice": 2, "cell": {"a": 8.893, "c": 8.12}, "sites": [["La", "4a", 0, 0.75, 0.125], ["Cu", "4b", 0, 0.25, 0.375], ["Cl", "16h", 0, 0.0628, 0.1856]], "relaxed_in": "r²SCAN+rVV10", "starting_structure": "a calculated one from the Alexandria database"}, "ground_state": {"method": "r²SCAN+rVV10", "program": "dft", "energy_above_hull_meV_per_atom": 82, "magnetic_order": "none"}, "notes_on_the_results": {"notes": ["Electrons, whose edge lies at a point near k = (0, 0, 0.59): 87 mₑ in the ab plane and 48.6 along c, with a harmonic mean of 69. Their density-of-states mass, with all bands and valleys, is 36.5 mₑ. At the edge's own wavevector, the next band lies 0.04 eV higher. Among the states within 0.1 eV of the edge, that vertical distance falls to zero.", "Two bands meet at the valence top, to within 5 meV.", "HSE06 puts the conduction bottom near k = (0.33, 0.33, 0), so the electrons' masses may differ from these.", "The gap of these bands, 2.28 eV, is well under HSE06's with spin–orbit coupling, 4.20, so their edges may be other states than the real ones, or have other shapes."], "on_the_method": {"known_error": "We have no test on bands as narrow as its electrons' and holes', whose masses depend strongly on the functional, and whose real carriers often hop as small polarons."}}, "run_times": {"this_property": ["r²SCAN+rVV10 single point with band energies (12 atoms, 3×3×3 k-mesh, bands at 27 k-points): 22 s on 4 vCPUs (Intel Xeon).", "r²SCAN+rVV10 single point with band energies, 4 runs (12 atoms, 3×3×3 k-mesh): from 14 s (bands at 159 k-points) to 33 s (bands at 320 k-points) on 16 vCPUs (Intel Xeon), summing to 94 s.", "BoltzTraP2, band interpolation and Boltzmann transport (12 atoms, 20 bands, 371 irreducible k-points): 6 s on 4 vCPUs (AMD EPYC).", "Together these used 27 vCPU-minutes."]}}